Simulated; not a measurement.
{"formula": "Ag8Zn2Sn", "space_group": "C2/m", "property": "electric field gradients and quadrupole couplings", "method": {"name": "r²SCAN", "program": "dft", "known_error": "In our tests on 74 crystals, 83 quadrupole couplings of various elements lay typically 10% from the measured ones, and within 25% four times in five, though small ones can be far off."}, "notes": ["The gradients are for atoms at rest. Vzz is the tensor's principal value of largest size. A coupling is the size of eQVzz/h, for the isotope's tabulated quadrupole moment Q (Stone, IAEA, INDC(NDS)-0833, 2021). A site's number counts its element's sites in the structure's order.", "Spin–orbit coupling is left out, which can move the gradients at and beside Sn. In our tests it moved some heavy elements' by next to nothing, and Bi's in Bi₂Se₃ by over half.", "The remaining notes are on the crystal's structure and ground state.", "r²SCAN puts grey tin, the reference for Sn, about 0.1 eV per atom too far below white tin, the metal (against the real difference in Mehl et al., arXiv:2010.07168). So a metal's formation energy can be about 0.1 eV too high for each Sn atom, as our fit to measured intermetallics also finds, with a wide scatter. That changes its energy above the hull only where elemental Sn is a competing phase."], "caution": "Some of these results are doubtful; see the notes after them.", "structure": {"cell": {"a": 7.509, "b": 12.026, "c": 4.787, "beta": 113.21}, "sites": [["Ag", "4g", 0, 0.2307, 0], ["Ag", "4i", 0.4024, 0, 0.1865], ["Ag", "8j", 0.2064, 0.1199, 0.6161], ["Zn", "4h", 0, 0.3106, 0.5], ["Sn", "2a", 0, 0, 0]], "relaxed_in": "r²SCAN", "starting_structure": "a calculated one from the Alexandria database"}, "values": {"sites": {"Ag1": {"Vzz_1e21_V_per_m2": 5.94, "asymmetry": 0.35}, "Ag2": {"Vzz_1e21_V_per_m2": 4.64, "asymmetry": 0.87}, "Ag3": {"Vzz_1e21_V_per_m2": -3.43, "asymmetry": 0.58}, "Zn": {"Vzz_1e21_V_per_m2": 5.44, "asymmetry": 0.34, "Vzz_axis": "at 65° to its shortest bond (to Ag)", "isotope": "67Zn", "quadrupole_coupling_size_MHz": 16.1, "highest_NQR_line_MHz": 4.71}, "Sn": {"Vzz_1e21_V_per_m2": 8.6, "asymmetry": 0.12}}}, "ground_state": {"method": "r²SCAN", "program": "dft", "energy_above_hull_meV_per_atom": 85, "magnetic_order": "none"}, "notes_on_the_results": {"notes": ["At Ag1, Ag2, Ag3 and Sn, a coarser mesh of k-points may change the gradient by up to a quarter, or by 0.04 × 10²¹ V/m² where it is small.", "Where the asymmetry is near 1, Vzz's sign and axis say little."]}, "run_times": {"this_property": ["r²SCAN single point with electric field gradients, 2 runs (11 atoms): 20 s (432 k-points) and 46 s (1,053 k-points) on 16 vCPUs (Intel Xeon)."]}}